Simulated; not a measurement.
{"series": "Ions by the loss of X from Cu(acac)X, in the gas", "what_changes": "the ligand X", "about": "These values are gathered from the members' own records, and the series may have further members that aren't given here. A pair of members is compared in the methods that have both. The methods disagree on it if two put it in opposite orders, each by more than any stated margin, and it's otherwise too close to tell if one is within that margin. Signs are counted likewise. A percentage is null where the mean size is within the margin. Agreement between methods doesn't show that they're right.", "quantities": [{"quantity": "the threshold at 0 K of dissociative attachment, with the electron on what is lost, in eV", "methods_and_checks": ["A threshold is the least energy that an electron has to bring for the parts at rest, with no barrier or resonance calculated, and a negative one means that the step gives out energy. Single points in PySCF, in a triple-zeta basis with diffuse functions (quadruple zeta for CCSD(T)), on ωB97X-D3(BJ) structures, with a shared spin–orbit shift and, unless the value is vertical, zero-point energy. A member may never have been made. Each ion has the lowest form that any start reached. Other isomers weren't searched for, and may lie lower. Thresholds of attachment aren't checked against measurements."], "members": [{"member": "e⁻ + CuH(acac) → Cu(acac) + H⁻ (X = H)", "ωB97M-V": 1.11, "PBE0-D3(BJ)": 1.36, "r²SCAN-D4": 1.57, "B2GP-PLYP-D3(BJ)": 0.68}, {"member": "e⁻ + Cu(NH2)(acac) → Cu(acac) + NH2⁻ (X = NH2, amido)", "note": "The double hybrid lies 0.66 eV outside the other functionals' range for this value. Either side may be wrong, as where one determinant describes a species badly.", "ωB97M-V": 1.68, "PBE0-D3(BJ)": 1.94, "r²SCAN-D4": 2.21, "B2GP-PLYP-D3(BJ)": 1.02}, {"member": "e⁻ + Cu(acac)2 → Cu(acac) + acac⁻ (X = acac, acetylacetonato)", "ωB97M-V": 0.31, "PBE0-D3(BJ)": 0.48, "r²SCAN-D4": 0.75, "B2GP-PLYP-D3(BJ)": -0.18}], "agreement": {"margin": 0.05, "all methods": {"on_each_member's_sign": {"agree": 2, "disagree": 1}, "on_each_pair's_order": {"agree": 3, "disagree": 0}}, "PBE0-D3(BJ) against ωB97M-V": {"on_each_member's_sign": {"agree": 3, "disagree": 0}, "on_each_pair's_order": {"agree": 3, "disagree": 0}, "mean_difference": 0.227, "mean_absolute_difference_as_percent_of_the_mean_size": 21.9, "mean_absolute_difference_in_changes_between_members_as_percent_of_their_mean_size": 6.6}, "r²SCAN-D4 against ωB97M-V": {"on_each_member's_sign": {"agree": 3, "disagree": 0}, "on_each_pair's_order": {"agree": 3, "disagree": 0}, "mean_difference": 0.477, "mean_absolute_difference_as_percent_of_the_mean_size": 46.1, "mean_absolute_difference_in_changes_between_members_as_percent_of_their_mean_size": 6.6}, "B2GP-PLYP-D3(BJ) against ωB97M-V": {"on_each_member's_sign": {"agree": 2, "disagree": 1}, "on_each_pair's_order": {"agree": 3, "disagree": 0}, "mean_difference": -0.527, "mean_absolute_difference_as_percent_of_the_mean_size": 51.0, "mean_absolute_difference_in_changes_between_members_as_percent_of_their_mean_size": 16.8}}}, {"quantity": "the threshold at 0 K of dissociative ionisation, in eV", "methods_and_checks": ["A threshold is the least energy that an electron has to bring for the parts at rest, with no barrier or resonance calculated, and a negative one means that the step gives out energy. Single points in PySCF, in a triple-zeta basis with diffuse functions (quadruple zeta for CCSD(T)), on ωB97X-D3(BJ) structures, with a shared spin–orbit shift and, unless the value is vertical, zero-point energy. A member may never have been made. Each ion has the lowest form that any start reached. Other isomers weren't searched for, and may lie lower. The check that follows covers only the members that are marked as within it. On 16 measured thresholds of dissociative ionisation (of halomethanes, three hydrides and three carbonyls), ωB97M-V is off by a mean of 0.25 eV (2.1%), which passes the limit of 3% that was set beforehand, as do its trends."], "members": [{"member": "e⁻ + CuH(acac) → Cu(acac)⁺ + H + 2 e⁻ (X = H)", "ωB97M-V": 9.6, "PBE0-D3(BJ)": 9.42, "r²SCAN-D4": 9.51, "B2GP-PLYP-D3(BJ)": 9.59}, {"member": "e⁻ + Cu(NH2)(acac) → Cu(acac)⁺ + NH2 + 2 e⁻ (X = NH2, amido)", "ωB97M-V": 10.08, "PBE0-D3(BJ)": 9.96, "r²SCAN-D4": 10.0, "B2GP-PLYP-D3(BJ)": 10.07}, {"member": "e⁻ + Cu(acac)2 → Cu(acac)⁺ + acac + 2 e⁻ (X = acac, acetylacetonato)", "ωB97M-V": 10.76, "PBE0-D3(BJ)": 10.65, "r²SCAN-D4": 10.72, "B2GP-PLYP-D3(BJ)": 11.03}], "agreement": {"margin": 0.05, "all methods": {"on_each_member's_sign": {"agree": 3, "disagree": 0}, "on_each_pair's_order": {"agree": 3, "disagree": 0}}, "PBE0-D3(BJ) against ωB97M-V": {"on_each_member's_sign": {"agree": 3, "disagree": 0}, "on_each_pair's_order": {"agree": 3, "disagree": 0}, "mean_difference": -0.137, "mean_absolute_difference_as_percent_of_the_mean_size": 1.3, "mean_absolute_difference_in_changes_between_members_as_percent_of_their_mean_size": 6.0}, "r²SCAN-D4 against ωB97M-V": {"on_each_member's_sign": {"agree": 3, "disagree": 0}, "on_each_pair's_order": {"agree": 3, "disagree": 0}, "mean_difference": -0.07, "mean_absolute_difference_as_percent_of_the_mean_size": 0.7, "mean_absolute_difference_in_changes_between_members_as_percent_of_their_mean_size": 4.3}, "B2GP-PLYP-D3(BJ) against ωB97M-V": {"on_each_member's_sign": {"agree": 3, "disagree": 0}, "on_each_pair's_order": {"agree": 3, "disagree": 0}, "mean_difference": 0.0833, "mean_absolute_difference_as_percent_of_the_mean_size": 1.0, "mean_absolute_difference_in_changes_between_members_as_percent_of_their_mean_size": 24.1}}}, {"quantity": "the threshold at 0 K of dissociative attachment, with the electron on what remains, in eV", "methods_and_checks": ["A threshold is the least energy that an electron has to bring for the parts at rest, with no barrier or resonance calculated, and a negative one means that the step gives out energy. Single points in PySCF, in a triple-zeta basis with diffuse functions (quadruple zeta for CCSD(T)), on ωB97X-D3(BJ) structures, with a shared spin–orbit shift and, unless the value is vertical, zero-point energy. A member may never have been made. Each ion has the lowest form that any start reached. Other isomers weren't searched for, and may lie lower. Thresholds of attachment aren't checked against measurements."], "members": [{"member": "e⁻ + CuH(acac) → Cu(acac)⁻ + H (X = H)", "note": "The double hybrid lies 0.61 eV outside the other functionals' range for this value. Either side may be wrong, as where one determinant describes a species badly.", "ωB97M-V": 1.57, "PBE0-D3(BJ)": 1.53, "r²SCAN-D4": 1.74, "B2GP-PLYP-D3(BJ)": 0.92}, {"member": "e⁻ + Cu(NH2)(acac) → Cu(acac)⁻ + NH2 (X = NH2, amido)", "note": "The double hybrid lies 0.66 eV outside the other functionals' range for this value. Either side may be wrong, as where one determinant describes a species badly.", "ωB97M-V": 2.05, "PBE0-D3(BJ)": 2.07, "r²SCAN-D4": 2.22, "B2GP-PLYP-D3(BJ)": 1.4}, {"member": "e⁻ + Cu(acac)2 → Cu(acac)⁻ + acac (X = acac, acetylacetonato)", "ωB97M-V": 2.73, "PBE0-D3(BJ)": 2.76, "r²SCAN-D4": 2.95, "B2GP-PLYP-D3(BJ)": 2.36}], "agreement": {"margin": 0.05, "all methods": {"on_each_member's_sign": {"agree": 3, "disagree": 0}, "on_each_pair's_order": {"agree": 3, "disagree": 0}}, "PBE0-D3(BJ) against ωB97M-V": {"on_each_member's_sign": {"agree": 3, "disagree": 0}, "on_each_pair's_order": {"agree": 3, "disagree": 0}, "mean_difference": 0.00333, "mean_absolute_difference_as_percent_of_the_mean_size": 1.4, "mean_absolute_difference_in_changes_between_members_as_percent_of_their_mean_size": 6.0}, "r²SCAN-D4 against ωB97M-V": {"on_each_member's_sign": {"agree": 3, "disagree": 0}, "on_each_pair's_order": {"agree": 3, "disagree": 0}, "mean_difference": 0.187, "mean_absolute_difference_as_percent_of_the_mean_size": 8.8, "mean_absolute_difference_in_changes_between_members_as_percent_of_their_mean_size": 4.3}, "B2GP-PLYP-D3(BJ) against ωB97M-V": {"on_each_member's_sign": {"agree": 3, "disagree": 0}, "on_each_pair's_order": {"agree": 3, "disagree": 0}, "mean_difference": -0.557, "mean_absolute_difference_as_percent_of_the_mean_size": 26.3, "mean_absolute_difference_in_changes_between_members_as_percent_of_their_mean_size": 24.1}}}]}